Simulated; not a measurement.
{"material": "amorphous Sb₂₂Ge₈S₇₀", "family": "selector and phase-change alloys", "design": {"base": "S", "second": "Sb", "second_percent": 22, "third": "Ge", "third_percent": 8, "fourth": null, "fourth_percent": 0}, "nominal_atomic_percent": {"Ge": 8.0, "S": 70.0, "Sb": 22.0}, "method": "One cell of this glass, which learned potentials quenched from the melt and DFT then relaxed. One cell's values scatter about the glass's. The melts were cooled under a load, which was chosen to bring six trial glasses near their measured densities. So fast a quench leaves more disorder than a real glass has, and the composition may really crystallise or unmix. VASP then calculated the cells in r²SCAN+rVV10 at one k-point, without spin. A cell counts as relaxed if no force is over 0.15 eV/Å. A learned potential proposes how the ions follow a strain or a field, and directions in which it slides are pinned. That can leave one cell's modulus a fifth too high. The moduli are Voigt's averages, an upper bound. Neighbours are counted within 0.4 Å of the sum of their covalent radii but not across four-membered rings, and their means are over the atoms. The mean bond length averages each kind of bond's median. The formation energy is from the elements' crystals and molecules, whose runs had their own cutoff and k-meshes, with no correction. The electrons' responses are plain r²SCAN's. The spectrum is of independent electrons on a finer mesh, with the empty bands raised by HSE06's shift. Tauc's line is fitted where α is 100,000 to 400,000 per cm. The index is at 1550 nm, from that spectrum alone. The index leaves out the defects' absorption, below the Tauc gap or under 0.25 eV in r²SCAN. A nearly gapless cell's index can be a fifth from the others'.", "check_against_measurements": {"summary": "Against measurements on chalcogenide films and glasses, this method's mean error, and its root-mean-square error in a change, were: density 3% low and 4% (32 cases, and 1 with no value); Young's modulus 14% low and 20% (32 cases); index 7% high and 11% (18 cases); dielectric constant κ 4% high and 24% (8 cases, and 2 with no value); Tauc gap 22% low and 29% (27 cases). Over amorphous materials of all sorts, they were 1% high and 2% for 50 bond lengths, and 1% high and 13% for 53 coordination numbers. Between like materials the Tauc gap did no better than predicting no change. There were too few cases to judge dielectric constant κ. No formation energy or thermal conductivity was compared.", "properties": {"density": {"bar": "met", "least_change_taken_as_resolved": "10%"}, "Young's modulus": {"bar": "missed, with an error in a change of 20%, against a bar of 13% and 44% for predicting no change", "least_change_taken_as_resolved": "22%"}, "refractive index": {"bar": "missed, with an error in a change of 11%, against a bar of 3.5% and 22% for predicting no change", "least_change_taken_as_resolved": "13%"}, "mean bond length": {"bar": "missed, with an error in a change of 2.7% among films, against a bar of 2% and 22% for predicting no change", "least_change_taken_as_resolved": "4%"}, "mean coordination number": {"bar": "missed, with an error in a change of 13% (15% among films), against a bar of 10% and 69% for predicting no change", "least_change_taken_as_resolved": "17%"}}, "failed": {"Tauc gap, between like materials": "an error in a change of 29%, against a bar of 9% and 24% for predicting no change"}}, "atoms_in_the_cell": {"Ge": 8, "S": 70, "Sb": 22}, "density_g_per_cm3": 3.36, "youngs_modulus_gpa": 18.998, "mean_coordination": 2.46, "mean_bond_length_angstrom": 2.352, "formation_energy_ev_per_atom": -0.162, "static_dielectric_constant": 12.067, "refractive_index": 2.455, "tauc_gap_ev": 2.046, "bulk_modulus_gpa": 13.727, "shear_modulus_gpa": 7.484, "electronic_dielectric_constant": 6.438, "hse06_gap_between_levels_at_gamma_ev": 1.069, "failures": [], "structure_from_the_learned_potential": {"cubic_cell_side_angstrom": 13.801, "positions_angstrom": {"Ge": [[9.033, 8.204, 1.556], [9.145, 4.804, 1.114], [5.994, 10.089, 11.252], [0.505, 7.107, 0.105], [3.735, 1.124, 0.42], [4.96, 9.503, 5.135], [10.098, 7.78, 8.226], [6.28, 6.753, 0.293]], "S": [[12.675, 2.173, 11.695], [11.682, 8.593, 9.559], [10.183, 11.85, 8.678], [11.129, 4.456, 0.185], [9.196, 6.298, 2.726], [4.696, 11.033, 6.715], [1.525, 0.578, 6.128], [12.76, 0.266, 0.83], [0.154, 11.723, 3.408], [0.438, 5.084, 13.035], [11.889, 0.148, 6.718], [10.447, 7.679, 6.026], [7.159, 11.78, 10.428], [0.556, 6.059, 5.581], [6.993, 13.291, 4.898], [6.892, 8.697, 1.295], [0.295, 3.978, 5.464], [10.286, 8.345, 13.58], [7.836, 5.416, 13.225], [9.918, 9.426, 3.198], [7.309, 12.464, 3.09], [5.303, 5.888, 2.06], [8.4, 2.919, 2.165], [3.946, 5.791, 8.893], [2.936, 12.803, 11.106], [8.764, 13.339, 13.534], [9.633, 5.786, 9.066], [4.85, 6.786, 12.365], [1.908, 11.565, 8.139], [2.539, 13.125, 0.987], [6.083, 2.645, 6.048], [4.927, 9.051, 9.593], [8.609, 1.063, 8.192], [3.803, 13.742, 3.925], [9.985, 11.661, 5.321], [6.2, 4.563, 5.329], [5.558, 0.332, 13.206], [4.492, 10.41, 12.828], [13.535, 8.872, 12.809], [1.166, 9.544, 5.571], [0.941, 10.47, 2.018], [11.159, 2.687, 4.122], [13.28, 10.394, 4.843], [2.61, 7.548, 0.626], [0.756, 1.766, 2.846], [10.125, 1.887, 2.549], [1.224, 7.261, 10.499], [6.169, 3.462, 9.691], [1.117, 3.62, 9.625], [0.284, 6.472, 7.537], [3.899, 7.592, 5.473], [4.491, 2.498, 1.969], [4.681, 0.326, 8.316], [7.177, 9.455, 5.054], [10.223, 13.701, 5.601], [9.306, 3.146, 11.05], [13.133, 11.718, 10.546], [11.932, 12.394, 0.003], [2.286, 2.116, 12.866], [10.421, 12.855, 12.431], [2.176, 5.02, 3.024], [11.898, 3.034, 8.145], [8.298, 9.035, 8.479], [7.522, 8.566, 11.786], [7.943, 11.473, 0.193], [13.049, 7.158, 1.972], [7.202, 5.736, 6.685], [4.015, 10.12, 3.224], [11.011, 5.731, 5.8], [2.471, 12.948, 5.128]], "Sb": [[12.604, 4.181, 10.198], [2.269, 0.069, 8.876], [7.548, 1.536, 10.369], [12.34, 10.765, 8.421], [3.295, 5.102, 0.869], [2.285, 8.39, 3.575], [13.246, 3.841, 3.105], [10.61, 2.261, 12.987], [10.951, 0.865, 8.99], [1.665, 10.801, 10.471], [4.522, 2.762, 7.985], [2.798, 2.679, 3.881], [2.406, 7.611, 8.352], [12.255, 9.316, 1.085], [9.201, 10.287, 10.453], [7.156, 11.366, 6.589], [9.312, 4.408, 7.064], [2.315, 5.169, 11.12], [5.417, 12.004, 0.668], [9.731, 11.856, 2.843], [6.125, 6.958, 10.19], [0.989, 0.018, 12.906]]}}, "structure_relaxed_by_dft": {"cubic_cell_side_angstrom": 13.959, "positions_angstrom": {"Ge": [[9.224, 8.386, 1.467], [9.406, 4.956, 1.04], [6.124, 10.247, 11.356], [0.655, 7.041, 0.073], [3.644, 0.928, 0.59], [5.085, 9.598, 5.004], [10.229, 7.876, 8.271], [6.48, 6.811, 0.239]], "S": [[12.836, 2.1, 11.861], [11.825, 8.716, 9.604], [10.329, 12.004, 8.653], [11.363, 4.512, 0.103], [9.58, 6.512, 2.625], [4.691, 11.129, 6.543], [1.412, 1.394, 6.959], [12.773, 0.096, 0.905], [13.28, 11.463, 3.602], [0.549, 5.06, 13.123], [11.96, 0.256, 6.653], [10.532, 7.77, 6.053], [7.251, 11.939, 10.462], [0.416, 6.289, 5.604], [7.08, 13.451, 4.831], [7.066, 8.787, 1.301], [0.324, 4.195, 5.488], [10.411, 8.623, 13.538], [8.181, 5.69, 13.294], [10.488, 9.712, 2.829], [7.481, 12.594, 3.043], [5.563, 5.785, 1.967], [8.551, 3.164, 2.147], [4.076, 5.886, 8.994], [2.989, 12.733, 11.262], [8.764, 13.531, 13.627], [9.829, 5.872, 9.132], [5.027, 6.825, 12.505], [1.937, 12.044, 8.081], [2.465, 13.07, 1.173], [6.325, 2.656, 6.16], [4.995, 9.173, 9.743], [8.769, 1.111, 8.326], [3.352, 13.773, 4.858], [10.063, 11.757, 5.39], [6.307, 4.573, 5.423], [5.485, 0.273, 13.431], [4.62, 10.498, 12.962], [13.872, 8.885, 12.965], [1.315, 9.835, 5.644], [0.076, 10.754, 1.884], [11.235, 2.711, 4.186], [13.369, 9.874, 4.951], [2.725, 7.461, 0.691], [0.652, 1.789, 3.048], [10.223, 2.034, 2.539], [1.281, 7.266, 10.589], [6.327, 3.532, 9.809], [1.197, 3.636, 9.76], [0.358, 6.557, 7.617], [4.134, 7.611, 5.498], [4.457, 2.191, 2.21], [4.843, 0.378, 8.541], [7.305, 9.634, 4.962], [10.223, 13.824, 5.684], [9.506, 3.246, 11.172], [13.333, 11.801, 10.599], [11.868, 12.456, 13.952], [2.134, 1.934, 13.258], [10.434, 13.034, 12.562], [2.309, 5.04, 3.0], [12.11, 3.072, 8.277], [8.415, 9.141, 8.487], [7.669, 8.726, 11.871], [8.0, 11.641, 0.121], [13.171, 7.061, 1.859], [7.29, 5.823, 6.744], [4.029, 9.967, 3.073], [11.046, 5.811, 5.788], [1.621, 13.832, 5.714]], "Sb": [[12.821, 4.131, 10.381], [2.478, 0.2, 9.209], [7.738, 1.626, 10.504], [12.466, 10.872, 8.476], [3.478, 5.05, 0.851], [2.373, 8.304, 3.894], [13.279, 3.867, 3.223], [10.732, 2.305, 13.102], [11.159, 0.89, 9.012], [1.693, 10.932, 10.267], [4.732, 2.807, 8.061], [2.723, 2.779, 3.972], [2.481, 7.667, 8.454], [12.38, 9.121, 0.929], [9.291, 10.458, 10.426], [7.16, 11.539, 6.525], [9.391, 4.518, 7.116], [2.442, 5.192, 11.203], [5.534, 12.066, 0.674], [9.96, 12.3, 2.997], [6.245, 7.104, 10.282], [0.877, 13.763, 13.314]]}}, "run_times": ["melt and quench on a learned NEP in LAMMPS, and an anneal on PET-MAD-S 1.6, 6 runs (100 atoms): 750 to 1,045 s each on 4 vCPUs (AMD EPYC, Intel Xeon).", "r²SCAN+rVV10 relaxation in VASP, 6 runs (100 atoms): 785 to 1,407 s each on 16 vCPUs (AMD EPYC, Intel Xeon).", "r²SCAN response to a field in VASP, 3 runs (100 atoms): 1,414 to 2,064 s each on 16 vCPUs (Intel Xeon).", "r²SCAN+rVV10 force constants in VASP, 2 runs (100 atoms): 395 to 611 s each on 16 vCPUs (Intel Xeon).", "r²SCAN+rVV10 elastic constants in VASP, 6 runs (100 atoms): 856 to 1,220 s each on 16 vCPUs (AMD EPYC, Intel Xeon).", "HSE06 levels in VASP, 4 runs (100 atoms): 134 to 1,249 s each on 16 vCPUs (AMD EPYC, Intel Xeon).", "r²SCAN optical spectrum in VASP, 4 runs (100 atoms): 411 to 889 s each on 16 vCPUs (AMD EPYC, Intel Xeon).", "r²SCAN+rVV10 force constants in VASP, with no result: 414 s on 16 vCPUs (AMD EPYC).", "r²SCAN response to a field in VASP, with no result: 71 s on 16 vCPUs (Intel Xeon)."]}